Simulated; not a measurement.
{"formula": "CeIrGe3", "space_group": "I4mm", "property": "dilute substitutional solute", "of": {"solute": "Sr"}, "method": {"name": "r²SCAN supercell, relaxed in a fixed cell and corrected for its strain", "program": "dft", "known_error": "In pure non-magnetic metals, plain r²SCAN missed 22 measured heats of solution by 0.13 eV on average and up to 0.5, 32 changes of volume by 0.6 Å³ and up to 3.8, with transition metals' the worst, and 18 bindings with a vacancy by 0.07 eV and up to 0.2, and all three heats at saturation were 0.3 to 0.7 eV too high; no compound was checked; no magnet was checked in this functional."}, "notes": ["One atom of Sr took the place of one of Ce in an antiferromagnetic supercell of 60 atoms that repeats every 10.6 Å, and the atoms were relaxed in the fixed cell.", "An element's sites are numbered in the order in which the structure lists them.", "The values leave out spin–orbit coupling.", "The remaining notes are on the crystal's structure and ground state.", "r²SCAN leaves the 4f electron of trivalent Ce at the Fermi level, which can make an insulator a metal. A partly filled 4f shell has several states in r²SCAN, and a calculation can end in one that is up to 0.1 eV per atom above the lowest.", "r²SCAN can give a metal moments that are too large, or that the real one lacks, and can choose the wrong order."], "caution": "Some of these results are doubtful; see the notes after them.", "values": {"heat_of_solution_from_its_element_eV": null, "heat_of_solution_at_saturation_eV": null, "change_of_volume_Å3_per_solute_atom": null}, "structure": {"cell": {"a": 4.419, "c": 10.062}, "sites": [["Ce", "2a", 0, 0, 0], ["Ir", "2a", 0, 0, 0.3387], ["Ge", "2a", 0, 0, 0.5767], ["Ge", "4b", 0, 0.5, 0.2346]], "relaxed_in": "r²SCAN", "starting_structure": "a calculated one from the Materials Project"}, "ground_state": {"method": "r²SCAN", "program": "dft", "energy_above_hull_meV_per_atom": 0, "magnetic_order": "antiferromagnetic"}, "notes_on_the_results": {"notes": ["Those differ slightly, which adds to the error of any difference between the runs, and can by itself fail a check.", "With the Sr on Ir, which might be the cheapest site, the cell gave no energy. The calculation didn't finish. With the Sr on Ge1, which might be the cheapest site, the cell gave no energy. The calculation didn't finish. With the Sr on Ge2, which might be the cheapest site, the cell gave no energy. The calculation didn't finish. So the numbers below are only as calculated, and none counts as a value.", "Its heat of solution on Ce is −2.14 eV, counted from fcc Sr (space group Fm-3m, ferromagnetic in r²SCAN, unlike the real metal; the moments lower that metal by about 8 meV per Sr atom), so dissolving it gives off heat. That is for the growth of the host that favours the solute most, with a chemical potential, counted from the element at 0 K, of −2.78 eV for Ce, in equilibrium with elemental Ge and solid CeIr₃Ge₇ (structure by analogy). At saturation the heat on Ce is −0.13 eV, with chemical potentials, counted from the elements at 0 K, of −2.01 eV for Sr and −2.78 eV for Ce, in equilibrium with solid SrIrGe₃ from the Materials Project. With little or no cost even then, it may dissolve far beyond the dilute limit, or form a compound that isn't listed.", "Relaxing moves the nearest atoms: 12 Ge by under 0.01 Å on average; 5 Ir by 0.02 Å outwards. The Sr ends 0.11 Å off the site, and as nearest neighbours has 12 Ge at 3.25 to 3.39 Å and 5 Ir at 3.50 to 3.53 Å. By the cell's stress and the host's bulk modulus, each atom of Sr would swell the crystal by 1.9 Å³, or 10% of a mean atom's volume. The Sr itself has next to no moment. The cell has a net moment of 0.98 μB.", "No site between the atoms was calculated. The cell that gave an energy was relaxed again after the Sr had been pushed 0.3 Å off its place, so that no symmetry could hold it. That gained no more than 0.02 eV. A lower form may still have been missed. Zero-point motion and the entropy of vibrations are left out."]}, "run_times": {"this_property": ["Choice of a supercell: 2 s on 16 vCPUs (Intel Xeon).", "r²SCAN single point, 4 runs (spin-polarised): from 62 s (10 atoms, 882 k-points) to 17 min (60 atoms, 147 k-points) on 16 vCPUs (Intel Xeon), summing to 22 min.", "r²SCAN relaxation in a fixed cell, 3 runs (60 atoms, 18 k-points, spin-polarised): from 1.8 min to 4.9 min (both of those: 5 steps) on 16 vCPUs, summing to 8.4 min.", "r²SCAN relaxation in a fixed cell, with its SCF unconverged, 3 runs (60 atoms, 18 k-points, spin-polarised): 39 to 64 min each on 16 vCPUs (Intel Xeon), summing to 2.6 h.", "r²SCAN relaxation in a fixed cell, unfinished, 3 runs (60 atoms, 18 k-points, spin-polarised): 5.0 h each on 32 vCPUs (Intel Xeon), summing to 15 h.", "r²SCAN relaxation in a fixed cell (60 atoms, 18 k-points, spin-polarised, 5 steps): 50 min on 16 vCPUs (AMD EPYC).", "r²SCAN single point, with its SCF unconverged (60 atoms, 147 k-points, spin-polarised): 3.2 h on 32 vCPUs (Intel Xeon).", "r²SCAN single point, out of memory (60 atoms, 147 k-points, spin-polarised): 4 s on 32 vCPUs (Intel Xeon).", "r²SCAN single point, unfinished (60 atoms, 147 k-points, spin-polarised): 5.0 h on 32 vCPUs (Intel Xeon).", "Together these used 806 vCPU-hours.", "Its runs, timed or not, include those on the perfect crystal, but not any shared ones behind its elements' energies and its competing phases."]}}